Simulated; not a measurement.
{"material": "amorphous SiO₂/largely crystalline HfO₂ with an oxide layer of 50% Ba and 50% Te", "family": "dipole layers between amorphous silica and largely crystalline hafnia", "design": {"dopant": "Te", "codopant": "Ba", "share": 50}, "added_cations_1e14_per_cm2": {"Ba": 3.63, "Te": 3.63}, "method": "Learned potentials made this structure. NEP89 quenched the two films, and PET-MAD relaxed them, and then, with every mass set to 25 u, melted the middle of the stack at 5000 K, held it at 3200 K for 4.5 ps, cooled it to 1400 K in 9 ps and then to 100 K, and relaxed it. r²SCAN at 500 eV (PAW, Γ point, dipole correction) then relaxed it for up to 12 steps, towards 0.12 eV/Å. Atoms tagged 0 stayed where the potentials put them, and those tagged 2 moved as one body. The undoped stacks' and crystalline oxides' values were calculated beforehand in the DFT code, with the same PAW files. A threshold shift is the vacuum step of a blank, which is the same stack with a layer of HfO₂, less this stack's.", "check_against_measurements": "This method missed its check: for six elements, differences between mean shifts were 0.32 V off, where 0.25 was allowed and predicting no change gives 0.44. That supports a large change's direction, and not its size. The other quantities are unchecked. No measured shift was compared for Ba. No measured shift was compared for Te.", "limits": "There is no silicon channel, gate metal or fixed charge, and the layer was put at the interface by hand. The potentials have no explicit long-range electrostatics. PET-MAD's energies favour large dipoles more than r²SCAN's do, so it probably exaggerates differences between layers. The slab's free faces can set its gap. The melt's height is fixed by an assumed volume for each oxide, which the added thickness mostly repeats.", "note": "This is one small glass. Its step scatters from glass to glass by 0.6 to 1.2 V, depending on the layer, so only the mean of many is a prediction. A state's shares are as the DFT code divides it among the atoms, and another division would give other shares.", "zero_of_the_shifts": "The blank only adds HfO₂ to HfO₂, which should shift nothing, yet its vacuum step lies 0.26 ± 0.05 V from that of the stack with no layer, for an unknown cause. So the zero of these shifts is unsure by about that much, and those from the blank were mostly more negative than the measured ones.", "threshold_shift_of_all_cells_V": {"mean": -1.042, "standard_error": 0.08, "cells": 127, "mean_from_the_stack_with_no_layer": -0.766}, "r2SCAN": {"vacuum_step_hafnia_less_silica_eV": -1.936, "slab_gap_eV": 2.798, "highest_filled_state_shares": {"O": 0.95, "Si": 0.04, "Hf": 0.0, "Te": 0.0, "Ba": 0.01}, "lowest_empty_state_shares": {"O": 0.43, "Si": 0.01, "Hf": 0.07, "Te": 0.48, "Ba": 0.0}, "threshold_shift_V": 0.392, "largest_force_left_eV_per_angstrom": 0.087, "dopants": {"Ba": {"effective_coordination_number": 5.43, "oxygen_bond_angstrom": 2.737, "share_of_its_oxygens_on_Si": 0.61, "share_of_its_oxygens_on_Hf": 0.33}, "Te": {"effective_coordination_number": 3.34, "oxygen_bond_angstrom": 1.94, "share_of_its_oxygens_on_Si": 0.14, "share_of_its_oxygens_on_Hf": 0.71}}, "Si_O_Si_bridges": 42, "oxygens_on_one_Si": 12, "O_O_bonds": 0}, "structure_from_the_learned_potentials": {"cell_angstrom": [10.5, 10.5, 30.0], "elements": "O Si Si Si O O O Si O O O O O O O Si O O Si Si O O Si O O Si O O Si O Si O Si O Si O O O Si O O O O O Si Si O O O Si O O O O Si O O Si O O O O O Si O Si O Si Si Si O O O O O Hf O Hf O O Hf Hf Hf Hf Hf O O O Hf O O O O Hf O Hf O O O O O O O O O O O O O Hf O Hf Hf O Hf Hf O O O O Hf Hf O O O Hf O O Hf O Hf Hf Hf O O O Hf O O O O Hf O O O Te O Ba O Ba O Te Te O O Ba O Te O O O Ba O O", "tags": "11101010011010101100010010001110100001111110111101101010100001010011101011112111111121212122222122121222122212212221111121112221112222112212212111111111111111111111", "positions_angstrom": [[1.894, 4.152, 15.404], [5.564, 8.694, 10.099], [2.524, 4.762, 14.005], [6.634, 8.382, 7.51], [5.204, 1.552, 12.957], [3.826, 2.789, 8.824], [10.181, 7.995, 10.847], [9.465, 2.589, 8.277], [0.504, 2.255, 7.813], [6.542, 6.69, 13.343], [0.319, 8.757, 13.211], [0.215, 10.23, 7.771], [4.71, 2.777, 17.418], [9.564, 5.928, 6.09], [4.024, 8.58, 9.759], [0.152, 10.073, 6.135], [8.612, 5.131, 13.834], [7.127, 4.899, 11.503], [8.408, 1.641, 5.84], [4.251, 2.934, 7.285], [5.741, 6.997, 7.511], [3.4, 10.006, 12.866], [5.97, 5.375, 7.432], [7.142, 5.053, 6.368], [5.978, 7.096, 10.505], [5.689, 0.572, 6.102], [8.088, 7.968, 6.966], [10.138, 7.206, 8.4], [10.284, 1.445, 10.85], [1.328, 4.828, 12.842], [6.867, 5.766, 10.176], [8.391, 1.663, 7.475], [3.638, 2.802, 10.406], [6.766, 9.087, 8.952], [2.854, 0.858, 6.148], [1.548, 0.157, 5.476], [4.211, 0.313, 5.432], [1.082, 0.907, 10.0], [9.858, 6.687, 9.908], [10.272, 5.511, 19.079], [4.784, 3.563, 11.287], [8.177, 8.651, 12.476], [2.28, 3.7, 10.624], [4.683, 4.481, 6.985], [10.157, 9.0, 17.732], [7.252, 8.101, 13.716], [6.118, 9.118, 14.386], [9.243, 2.133, 9.811], [3.076, 2.492, 6.223], [4.992, 3.167, 12.866], [0.236, 5.392, 10.521], [6.43, 4.784, 8.868], [8.325, 6.328, 9.802], [9.149, 4.119, 7.881], [7.21, 5.184, 13.115], [2.651, 0.53, 7.758], [2.917, 6.303, 14.162], [9.586, 7.378, 6.867], [9.504, 0.503, 5.442], [8.792, 3.213, 5.442], [6.974, 1.133, 5.252], [3.665, 1.27, 10.928], [6.045, 9.573, 6.597], [4.496, 0.343, 12.035], [5.433, 1.809, 7.139], [8.686, 4.574, 6.387], [9.773, 0.14, 11.661], [9.716, 9.022, 12.079], [0.945, 4.167, 11.408], [1.196, 0.878, 8.392], [4.513, 5.218, 16.548], [10.424, 8.464, 5.97], [8.394, 2.65, 21.069], [8.464, 1.72, 17.223], [1.493, 2.609, 21.037], [8.715, 6.8, 19.328], [10.199, 1.298, 22.933], [3.106, 3.898, 20.651], [5.051, 10.39, 20.431], [5.209, 5.347, 20.82], [5.165, 0.896, 18.494], [10.137, 4.072, 20.603], [10.308, 9.342, 20.714], [6.764, 9.326, 20.592], [6.699, 5.077, 24.322], [3.052, 8.097, 19.049], [4.95, 9.029, 24.686], [4.828, 2.796, 21.054], [4.95, 7.661, 23.216], [8.779, 7.86, 21.015], [3.194, 3.827, 22.736], [6.698, 6.545, 22.927], [10.202, 3.826, 22.739], [10.198, 5.076, 24.324], [3.196, 1.297, 22.93], [8.41, 1.347, 19.294], [4.946, 3.78, 24.686], [1.451, 9.026, 24.688], [0.126, 8.054, 19.063], [10.198, 6.545, 22.931], [4.822, 7.952, 21.03], [1.451, 3.779, 24.698], [1.448, 0.968, 24.748], [8.448, 0.972, 24.747], [9.822, 1.69, 14.738], [8.445, 6.224, 24.745], [6.706, 3.824, 22.738], [4.95, 0.97, 24.74], [1.472, 7.951, 21.119], [4.949, 2.411, 23.215], [6.706, 9.074, 22.732], [1.372, 1.462, 19.081], [1.448, 7.66, 23.213], [1.447, 6.222, 24.745], [8.449, 7.663, 23.214], [1.598, 6.582, 19.419], [5.17, 10.338, 16.852], [6.457, 4.92, 18.551], [10.083, 10.395, 18.687], [1.44, 5.169, 20.905], [10.199, 10.323, 24.319], [3.193, 9.441, 20.514], [3.172, 0.471, 18.894], [3.306, 5.362, 19.188], [3.2, 6.546, 22.931], [6.701, 10.326, 24.318], [10.201, 9.075, 22.732], [8.529, 10.426, 20.841], [6.637, 3.827, 20.579], [6.821, 7.56, 19.562], [1.448, 2.413, 23.222], [8.451, 2.415, 23.22], [3.198, 10.322, 24.317], [8.454, 3.78, 24.697], [1.413, 0.023, 20.649], [6.99, 10.344, 18.825], [3.198, 5.075, 24.322], [6.702, 1.297, 22.928], [10.103, 2.597, 19.215], [4.95, 6.222, 24.748], [8.452, 9.029, 24.689], [2.735, 4.451, 17.212], [3.198, 9.074, 22.731], [0.62, 9.025, 16.491], [0.187, 2.747, 11.757], [5.993, 4.075, 16.898], [8.215, 8.011, 15.026], [2.622, 7.843, 11.639], [0.94, 1.676, 17.018], [3.624, 7.977, 16.093], [5.627, 9.851, 11.322], [5.024, 6.689, 19.461], [6.907, 9.234, 16.254], [1.762, 6.132, 17.352], [3.587, 3.594, 13.59], [1.378, 0.294, 14.459], [8.285, 5.136, 20.518], [9.882, 2.604, 16.316], [6.647, 2.342, 19.161], [6.006, 7.728, 16.841], [2.419, 3.157, 18.764], [10.343, 6.607, 14.936], [6.14, 4.014, 13.643], [8.749, 8.16, 17.659]]}, "structure_after_r2SCAN": {"cell_angstrom": [10.5, 10.5, 30.0], "elements": "O Si Si Si O O O Si O O O O O O O Si O O Si Si O O Si O O Si O O Si O Si O Si O Si O O O Si O O O O O Si Si O O O Si O O O O Si O O Si O O O O O Si O Si O Si Si Si O O O O O Hf O Hf O O Hf Hf Hf Hf Hf O O O Hf O O O O Hf O Hf O O O O O O O O O O O O O Hf O Hf Hf O Hf Hf O O O O Hf Hf O O O Hf O O Hf O Hf Hf Hf O O O Hf O O O O Hf O O O Te O Ba O Ba O Te Te O O Ba O Te O O O Ba O O", "tags": "11101010011010101100010010001110100001111110111101101010100001010011101011112111111121212122222122121222122212212221111121112221112222112212212111111111111111111111", "positions_angstrom": [[2.094, 4.407, 15.298], [5.587, 8.701, 10.083], [2.636, 4.843, 13.815], [6.634, 8.382, 7.51], [5.277, 1.542, 12.937], [3.826, 2.789, 8.824], [10.26, 7.961, 10.807], [9.465, 2.589, 8.277], [0.504, 2.255, 7.813], [6.534, 6.731, 13.334], [0.384, 8.765, 13.136], [0.215, 10.23, 7.771], [5.077, 3.223, 17.199], [9.564, 5.928, 6.09], [4.058, 8.644, 9.696], [0.152, 10.073, 6.135], [8.595, 5.201, 13.891], [7.164, 4.933, 11.506], [8.408, 1.641, 5.84], [4.251, 2.934, 7.285], [5.741, 6.997, 7.511], [3.541, 9.923, 12.903], [5.97, 5.375, 7.432], [7.142, 5.053, 6.368], [5.956, 7.091, 10.491], [5.689, 0.572, 6.102], [8.088, 7.968, 6.966], [10.138, 7.206, 8.4], [10.287, 1.447, 10.833], [1.332, 4.858, 12.788], [6.87, 5.776, 10.165], [8.391, 1.663, 7.475], [3.672, 2.775, 10.406], [6.766, 9.087, 8.952], [2.854, 0.858, 6.148], [1.548, 0.157, 5.476], [4.211, 0.313, 5.432], [1.092, 0.905, 9.998], [9.868, 6.66, 9.884], [10.648, 5.842, 18.741], [4.876, 3.522, 11.223], [8.241, 8.583, 12.342], [2.331, 3.693, 10.641], [4.683, 4.481, 6.985], [10.442, 9.309, 17.435], [7.332, 8.122, 13.622], [6.273, 9.263, 14.209], [9.238, 2.125, 9.808], [3.076, 2.492, 6.223], [5.05, 3.151, 12.809], [0.237, 5.352, 10.465], [6.43, 4.784, 8.868], [8.323, 6.355, 9.804], [9.149, 4.119, 7.881], [7.223, 5.225, 13.112], [2.651, 0.53, 7.758], [3.142, 6.358, 13.801], [9.586, 7.378, 6.867], [9.504, 0.503, 5.442], [8.792, 3.213, 5.442], [6.974, 1.133, 5.252], [3.672, 1.25, 10.975], [6.045, 9.573, 6.597], [4.57, 0.317, 12.038], [5.433, 1.809, 7.139], [8.686, 4.574, 6.387], [9.793, 0.131, 11.64], [9.776, 9.0, 12.006], [0.967, 4.16, 11.366], [1.196, 0.878, 8.392], [4.942, 5.586, 16.218], [10.424, 8.464, 5.97], [8.778, 3.012, 20.747], [8.793, 2.086, 16.932], [1.864, 2.982, 20.719], [9.073, 7.105, 19.04], [10.576, 1.67, 22.602], [3.47, 4.256, 20.324], [5.425, 10.758, 20.127], [5.615, 5.723, 20.46], [5.536, 1.302, 18.202], [10.539, 4.416, 20.276], [10.667, 9.698, 20.384], [7.134, 9.693, 20.27], [7.076, 5.449, 23.991], [3.407, 8.476, 18.731], [5.327, 9.401, 24.355], [5.199, 3.166, 20.722], [5.327, 8.033, 22.885], [9.161, 8.214, 20.699], [3.571, 4.199, 22.405], [7.075, 6.917, 22.596], [10.579, 4.198, 22.408], [10.575, 5.448, 23.994], [3.574, 1.67, 22.6], [8.778, 1.702, 18.984], [5.323, 4.152, 24.356], [1.828, 9.398, 24.357], [0.47, 8.387, 18.746], [10.575, 6.918, 22.6], [5.168, 8.312, 20.687], [1.828, 4.151, 24.368], [1.825, 1.341, 24.417], [8.825, 1.344, 24.416], [10.074, 2.099, 14.46], [8.822, 6.596, 24.414], [7.083, 4.197, 22.408], [5.327, 1.342, 24.409], [1.84, 8.328, 20.794], [5.326, 2.783, 22.884], [7.083, 9.446, 22.402], [1.744, 1.807, 18.711], [1.825, 8.033, 22.882], [1.824, 6.594, 24.415], [8.826, 8.035, 22.883], [1.98, 6.956, 19.082], [5.579, 10.845, 16.499], [6.951, 5.299, 18.191], [10.374, 10.703, 18.366], [1.818, 5.541, 20.588], [10.576, 10.695, 23.988], [3.552, 9.815, 20.177], [3.558, 0.852, 18.581], [3.682, 5.724, 18.882], [3.577, 6.918, 22.6], [7.078, 10.698, 23.987], [10.578, 9.447, 22.401], [8.885, 10.789, 20.54], [7.022, 4.207, 20.253], [7.19, 7.886, 19.317], [1.825, 2.786, 22.891], [8.828, 2.787, 22.889], [3.575, 10.694, 23.987], [8.831, 4.152, 24.366], [1.757, 0.39, 20.284], [7.343, 10.691, 18.5], [3.574, 5.447, 23.992], [7.079, 1.669, 22.597], [10.479, 2.924, 18.903], [5.327, 6.595, 24.418], [8.829, 9.401, 24.358], [3.17, 4.838, 16.941], [3.575, 9.446, 22.4], [0.869, 9.304, 16.167], [0.218, 2.745, 11.723], [6.402, 4.436, 16.576], [8.304, 8.072, 14.91], [2.628, 7.801, 11.472], [1.227, 1.923, 16.701], [3.932, 8.265, 15.495], [5.689, 9.851, 11.298], [5.413, 7.079, 19.113], [7.142, 9.592, 16.014], [2.169, 6.521, 17.029], [3.604, 3.578, 13.453], [1.423, 0.46, 14.157], [8.686, 5.484, 20.251], [10.217, 2.955, 16.047], [7.02, 2.702, 18.866], [6.168, 8.232, 16.767], [2.752, 3.524, 18.428], [10.482, 6.755, 14.888], [6.156, 4.036, 13.616], [9.05, 8.451, 17.383]]}, "run_times": ["melt and quench of 2 cells with the learned potential PET-MAD, 64 runs (164 atoms): 2,436 to 5,922 s each on 4 vCPUs (AMD EPYC, Intel Xeon).", "r²SCAN relaxation, 127 runs (164 atoms): 134 to 1,048 s each on 16 vCPUs (AMD EPYC, Intel Xeon).", "HSE06 single point, 4 runs (164 atoms): 400 to 877 s each on 16 vCPUs (AMD EPYC, Intel Xeon)."]}